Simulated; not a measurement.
{"formula": "Rb2U2HfTe6", "space_group": "C2/m", "property": "Bader charges", "method": {"name": "r²SCAN+rVV10, with Bader's analysis of the density", "program": "our DFT code", "known_error": "In our tests on over 100 crystals, our DFT code's and VASP's mean charges of an element differed by 0.01 e in the median, and by about 0.3 e at most, in perchlorates, where our DFT code's match a calculation with all the electrons."}, "notes": ["A Bader charge is not an oxidation state: in a salt it's usually smaller, and in an alloy it also counts how the atoms share the space.", "Our own script averages the atoms' charges, and gives any maximum of the density on a bond between two like atoms of a non-metal or metalloid to those atoms.", "Electrons between the atoms, as in an electride, count as an atom's unless the density has a maximum there.", "The values leave out spin–orbit coupling.", "The remaining notes are on the crystal's structure and ground state.", "A partly filled 5f shell has several states in r²SCAN, and a calculation can end in one that is up to 0.1 eV per atom above the lowest, with another gap and another ranking of the magnetic orders. In our tests, r²SCAN's volumes for metals with moments on uranium ran from 4% too small to 7% too large.", "DFT can miss strong correlation in the 5f bands of uranium, so the real states at the Fermi level may be quite different.", "r²SCAN+rVV10 can give a metal moments that are too large, or that the real one lacks, and can choose the wrong order."], "caution": "The crystal's structure or ground state is in some doubt; see the notes after the results.", "values": {"mean_charges_e": {"Rb": 0.79, "U": 1.7, "Hf": 1.86, "Te": -1.14}, "mean_basin_volumes_Å3": {"Rb": 30.5, "U": 24.1, "Hf": 15.6, "Te": 48.2}}, "structure": {"cell": {"a": 7.626, "b": 13.116, "c": 9.021, "beta": 107.32}, "sites": [["Rb", "4g", 0, 0.1738, 0], ["U", "4h", 0, 0.3322, 0.5], ["Hf", "2c", 0, 0, 0.5], ["Te", "4i", 0.2415, 0, 0.3006], ["Te", "8j", 0.2286, 0.1539, 0.702]], "relaxed_in": "r²SCAN+rVV10", "starting_structure": "a calculated one from the Alexandria database"}, "ground_state": {"method": "r²SCAN+rVV10", "program": "our DFT code", "energy_above_hull_meV_per_atom": 30, "magnetic_order": "ferromagnetic", "kind_of_order_is_decided_in_this_method": false}, "notes_on_the_results": {"notes": ["The basins leave out 4% of the cell, where the density is under 0.001 electrons per bohr³.", "The remaining notes are on the crystal's structure and ground state.", "The ground state's moments on uranium are the spins alone, without the orbital moments that spin–orbit coupling brings. The real moments on uranium, and their order, may be quite different, and in many such metals they vanish.", "The magnetic order is undecided, since an order that lay near or below parallel spins in rougher runs has no final run on this structure.", "The ground state's bands, in r²SCAN+rVV10, touch or overlap only slightly, and that functional can close a real gap.", "Spin–orbit coupling takes the ground state's density of states at the Fermi level from 0.05 to 0.13 per eV per atom."]}, "run_times": {"this_property": ["Our DFT code, r²SCAN+rVV10 single point with Bader charges (22 atoms, 120 k-points, spin-polarised): 17 min on 32 vCPUs (AMD EPYC)."]}}